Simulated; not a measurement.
{"formula": "ZrTaN3", "space_group": "Pnma", "property": "refractive index and optical absorption", "method": {"name": "r²SCAN by independent particles, moved to HSE06's gap, without excitons, local fields, phonons or spin–orbit coupling", "program": "dft", "known_error": "In our tests on 54 crystals with direct gaps over 1.2 eV, it missed the refractive index measured below the gap by 3% on average, while Abbe numbers were about a quarter too high, and absorption near the edge was often only half the measured."}, "caution": "Some of these results are doubtful; see the notes after them.", "values": {"refractive_index_at_long_wavelengths": 3.66, "electronic_permittivity": 13.4, "refractive_index_at_589_nm": 3.75, "refractive_index_at_589_nm_by_polarisation": {"along a": 3.73, "along b": 4.24, "along c": 3.25}, "birefringence_at_long_wavelengths": 0.202, "birefringence_at_589_nm": 0.984, "abbe_number": null, "onset_of_direct_absorption_at_1_per_μm_eV": 0.62, "onset_above_band_gap_eV": 0.16, "onset_of_direct_absorption_at_10_per_μm_eV": 1.23, "direct_absorption_at_589_nm_per_μm": 19, "efficiency_of_an_ideal_solar_cell_0.5_μm_thick_by_direct_absorption_percent": 11.4}, "structure": {"cell": {"a": 5.736, "b": 3.095, "c": 12.09}, "sites": [["Zr", "4c", 0.158, 0.25, 0.2024], ["Ta", "4c", 0.2552, 0.25, 0.9499], ["N", "4c", 0.0323, 0.25, 0.3996], ["N", "4c", 0.1432, 0.25, 0.785], ["N", "4c", 0.3717, 0.25, 0.562]], "relaxed_in": "r²SCAN", "starting_structure": "a calculated one from the Alexandria database"}, "ground_state": {"method": "r²SCAN", "program": "dft", "energy_above_hull_meV_per_atom": 54, "magnetic_order": "none"}, "notes_on_the_results": {"notes": ["Every transition is moved up by 0.30 eV, which makes the least direct gap 0.47 eV, as in HSE06. That is also its band gap.", "The transition across r²SCAN's least direct gap, at Γ, is forbidden or nearly so: its Kane energy 2|p|²/m is under 0.01 eV. No transition at that point up to 3.0 eV higher has a mean Kane energy of 1 eV.", "Some polarisation reaches 1 per μm at 0.52 eV, and at 1.19 eV all of them do, a spread of 0.67 eV. By axis, it is first reached at 0.55 eV along a, 1.19 eV along b and 0.52 eV along c.", "Up to 7 eV, the mean ε₂, smoothed, has a peak of 9.7 at 2.4 eV.", "Light of 589 nm lies above the direct gap, so the index there is the real part of a complex one, which we haven't tested and which can change fast with the wavelength. The mean index doesn't rise from 656 nm to 486, where it is 3.73 and 3.09, so it has no Abbe number.", "Sunlight (AM1.5G) offers 66.8 mA/cm² above the band gap of 0.47 eV, of which a film 500 nm thick on a mirror, with no reflection at its front, absorbs 59.0. With only the radiative loss of a perfect absorber with that gap, a film's efficiency would be 11.4%. That is as uncertain as the absorption near the edge.", "The shift exceeds the gap that it corrects, so the strength of the absorption near the edge is uncertain.", "The onsets share the error of HSE06's gap. In our tests on 27 semiconductors to which it gave under 1 eV, HSE06 missed the measured gap by 0.2 eV on average.", "The remaining notes are on the crystal's structure and ground state.", "In r²SCAN, a gap as narrow as this crystal's is often half the real one, or less."]}, "run_times": {"this_property": ["HSE06 single point with band energies, 2 runs (20 atoms, 135 k-points): 57 s (bands at 3 k-points) and 63 s (bands at 7 k-points) on 16 vCPUs (AMD EPYC).", "HSE06 single point (20 atoms, 135 k-points): 2.3 min on 16 vCPUs (AMD EPYC).", "r²SCAN single point with independent-particle optics, 2 runs (20 atoms, 144 k-points): 34 s (1 k-point for the optics, 63 empty bands) and 15 min (91 empty bands) on 4 vCPUs (AMD EPYC).", "Together these used 2.2 vCPU-hours."]}}